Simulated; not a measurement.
{"formula": "Ti2Ni2Cu2GaAl", "space_group": "P-4m2", "property": "orbital make-up of the electronic states", "method": {"name": "r²SCAN, with Löwdin's projections of the states", "program": "our DFT code", "known_error": "In our tests on 61 crystals, our DFT code and VASP agreed within 0.05 eV on a centre and 1 point on a share nine times in ten, but another choice of orbitals often changes a share by 10 to 60% of itself, and typically moves a centre by 0.1 eV, or by 0.3 for an early metal's d and 0.7 for a metal's p."}, "notes": ["Our DFT code projects the states on free atoms' orbitals, made orthogonal by Löwdin's method, and our own script averages over energy, so counts and shares are approximate.", "A shell's centre is the mean energy of the middle 80% of its filled states, over all its element's atoms, and its marks are the means around their 10% and 90% points. Its count includes its share of the bonds, so a formally empty shell has one too.", "Energies are from the Fermi level, and states are counted down to −12 eV, or −17 for Ti 3d, Ga 4s, Ga 4p and Al 3p. A shell may have gaps between its marks, so its centre is a mean and needn't be a level. Weight in a distant band can pull a mark far out, and the centre too.", "Densities of states are of both spins, and are converged to about 5%, except beside narrow peaks and in dips. Those at the Fermi level are averaged over about 0.1 eV, so beside a steep edge they take in its tail.", "The rest of the states lies in shells that aren't named, such as most elements' outer s, or in no orbital, as between the atoms. Most metals' empty p shells aren't projected on, so their neighbours' counts and shares take in part of that weight."], "structure": {"cell": {"a": 4.171, "c": 5.904}, "sites": [["Ti", "1a", 0, 0, 0], ["Ti", "1c", 0.5, 0.5, 0.5], ["Ni", "2g", 0, 0.5, 0.2532], ["Cu", "2g", 0, 0.5, 0.7487], ["Ga", "1b", 0.5, 0.5, 0], ["Al", "1d", 0, 0, 0.5]], "relaxed_in": "r²SCAN", "starting_structure": "a calculated one from the Open Quantum Materials Database"}, "values": {"filled_shells": {"Ti 3d": {"electrons_per_atom": 3.0, "centre_eV": -2.21, "lower_mark_eV": -5.1, "upper_mark_eV": -0.3}, "Ni 3d": {"electrons_per_atom": 8.8, "centre_eV": -2.18, "lower_mark_eV": -3.5, "upper_mark_eV": -1.0}, "Cu 3d": {"electrons_per_atom": 9.7, "centre_eV": -3.71, "lower_mark_eV": -4.5, "upper_mark_eV": -2.3}, "Ga 4s": {"electrons_per_atom": 1.2, "centre_eV": -7.53, "lower_mark_eV": -9.3, "upper_mark_eV": -3.2}, "Ga 4p": {"electrons_per_atom": 2.9, "centre_eV": -3.49, "lower_mark_eV": -6.2, "upper_mark_eV": -0.7}, "Al 3p": {"electrons_per_atom": 2.8, "centre_eV": -3.42, "lower_mark_eV": -6.1, "upper_mark_eV": -0.7}}, "states_at_the_fermi_level_per_eV_per_atom": 0.43, "mean_states_per_eV_per_atom_in_ranges_from_the_fermi_level": {"−1.5 to 0 eV": 0.68, "−0.3 to 0 eV": 0.67, "0 to 0.3 eV": 0.29, "0 to 1.5 eV": 0.65}, "shares_at_the_fermi_level_percent": {"Ti 3d": 49, "Ni 3d": 22, "Cu 3d": 9, "Al 3p": 7, "Ga 4p": 6, "the rest": 8}, "states_at_the_fermi_level_per_eV_per_atom_of_its_element": {"Ti 3d": 0.84, "Ni 3d": 0.38, "Cu 3d": 0.15, "Ga 4s": 0.011, "Ga 4p": 0.19, "Al 3p": 0.23}}, "ground_state": {"method": "r²SCAN", "program": "our DFT code", "energy_above_hull_meV_per_atom": 3, "magnetic_order": "none"}, "notes_on_the_results": {"notes": ["Within 1.5 eV of the Fermi level the density of states, per eV and atom and averaged over about 0.1 eV, is highest (1.77) at +1.40 eV. Within 1.5 eV of the Fermi level it is lowest (0.23) at +0.30 eV."]}, "run_times": {"this_property": ["Our DFT code, r²SCAN single point with density of states (8 atoms, 486 k-points, 2,816-point k-mesh for the density of states): 82 s on 4 vCPUs (AMD EPYC)."]}}